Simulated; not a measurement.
{"formula": "Mg(VO)2(PO4)2", "space_group": "P2_1/c", "property": "band gap", "method": {"name": "HSE06, without phonons or spin–orbit coupling", "program": "dft", "known_error": "In our tests on seven magnetic oxides of Ti or V, HSE06's gap was 0.9 to 2.2 eV wider than the measured one."}, "notes": ["HSE06's band edges were sought on its k-mesh, at points where the ground state's bands lie at or near their edges, and where its own levels pointed to a narrower gap. So a place that symmetry doesn't fix is usually taken from those bands, and is only rough.", "Excitations within a partly filled d shell can absorb light far below this gap.", "Coordinates of k are in the reciprocal axes of the conventional cell.", "The remaining notes are on the crystal's structure and ground state.", "r²SCAN+U can choose the wrong magnetic order, or give one to a crystal that really has none.", "A U can give moments to a compound with one d electron that really has none, as it does the metal SrVO₃, and VO₂, whose ions really pair."], "values": {"band_gap_eV": 3.42, "gap_type": "indirect, but nearly direct", "valence_top_at": "zone-boundary point k = (0.5, 0.5, 0)", "conduction_bottom_at": "near k = (0.49, 0.5, −0.2)", "least_direct_gap_eV": 3.44, "least_direct_gap_at": "near k = (0.5, 0.5, −0.17)", "sizes_of_the_largest_moments_within_atomic_spheres_μB": {"V": 0.72}}, "structure": {"cell": {"a": 6.326, "b": 7.325, "c": 7.367, "beta": 90.28}, "sites": [["Mg", "2a", 0, 0, 0], ["V", "4e", 0.2588, 0.2197, 0.6702], ["P", "4e", 0.2503, 0.6211, 0.8741], ["O", "4e", 0.0582, 0.7489, 0.382], ["O", "4e", 0.2208, 0.0051, 0.2073], ["O", "4e", 0.2318, 0.1621, 0.8857], ["O", "4e", 0.2621, 0.508, 0.0471], ["O", "4e", 0.4438, 0.744, 0.8542]], "relaxed_in": "r²SCAN+U (U = 1 eV on V)", "starting_structure": "a guess, made by putting other elements into another crystal's structure, and relaxing or resizing it with learned potentials"}, "ground_state": {"method": "r²SCAN+U", "program": "dft", "energy_above_hull_meV_per_atom": 0, "band_gap_eV": 1.82, "magnetic_order": "antiferromagnetic"}, "notes_on_the_results": {"notes": ["At their nearest, the two edges' k-points lie 0.17 Å⁻¹ apart."]}, "run_times": {"this_property": ["HSE06 single point with band energies (30 atoms, 24 k-points, bands at 8 k-points, spin-polarised): 2.3 min on 16 vCPUs (AMD EPYC)."]}}